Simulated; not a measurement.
{"fragment": "C2H2", "formula": "C2H2", "face": "Ru(0001)", "about": "Part of a network of reactions for the thermal atomic layer deposition of Ru on itself. The slab was cut from the crystal at rev-vdW-DF2's lattice (a = 2.711, c = 4.276 Å), and is 6.4 Å thick, with its lowest 50% of atoms held. In rev-vdW-DF2's tests of this slab with Cl, CO and an adatom, a finer k-mesh than the energies' moved an energy of adsorption by up to 0.01 eV (0.5%), a wider cell (where the site was the same) by 0.01 eV (0.6%), and more held layers by 0.07 eV (3.3%), where the percentages are of those energies' mean size.", "method": "Plane-wave PAW DFT. rev-vdW-DF2 made the structures and vibrations, from starts that learned potentials proposed, and r²SCAN+rVV10, optB88-vdW and RPBE are single points on those structures. optB88-vdW is close kin to rev-vdW-DF2, so their agreement shows little, and RPBE has no dispersion, so it binds large fragments too weakly. A star marks what is adsorbed. Each fragment is alone in its cell on a clean face, where a film that grows is crowded and rough. Energies are electronic, with no zero-point energy unless they say so. The slab is Ru64, with its lowest 32 atoms held, in a cell of 1.02 nm² by 22.5 Å, with a dipole correction. Its k-mesh is 2×2 shifted for structures and 3×3 shifted for energies, which are extrapolated from a Gaussian smearing of 0.2 eV. Each energy had a search for lower electronic states. rev-vdW-DF2's also tested for a magnet, and the other methods have spin only where it found one. Free molecules and solids were relaxed in rev-vdW-DF2 too, in cells and meshes of their own, and each method has one cutoff for them and the slab. Atoms count as bonded within 1.22 times the sum of their covalent radii plus 0.1 Å, and hollows of different stacking aren't told apart. Wavenumbers are with the slab held still, so by the reduced mass the stretch of a bond to one of its atoms is too low, by up to about half where that atom is much the lighter.", "search": "The learned potential PET-MAD relaxed 40 starts, which were made by docking it at random sites. It then tried 16 changes to the lowest. Another learned potential relaxed 96 more starts. DFT relaxed 2 of the proposed structures.", "known_errors": ["Against 9 binding energies of H, O and small molecules on Ru, Rh and Ir, derived from measurements, the mean absolute error was 0.33 eV (29% of the mean size) in rev-vdW-DF2, 0.49 (43%) in r²SCAN+rVV10, 0.33 (29%) in optB88-vdW and 0.29 (25%) in RPBE. In rev-vdW-DF2, all of them were too strong. RPBE's error is mostly that of NH₃ and two alkanes, which it binds too weakly or not at all. In rev-vdW-DF2, 7 differences between them of over 0.2 eV (0.61 on average) were 25% off, and 100% had the right sign. So rev-vdW-DF2 missed our pass mark (0.2 eV and 25%, with differences under 50% off and 85% right in sign). Trends between faces are barely tested. No measured case had a halogen, a precursor or a large ligand, or was on Mo or a compound.", "A random 75 early fragments were searched again, about three times as hard and from another seed. In rev-vdW-DF2 that found a state over 0.1 eV lower (3% of a mean formation energy) in 6 of them, by at most 0.8 eV. The larger ones among them had had about 50 to 65 starts on PET-MAD, where later ones have 112."], "adsorption_energy_eV": {"reaction": "C2H2(g) → C2H2*", "rev-vdW-DF2": -3.22, "r²SCAN+rVV10": -3.5, "optB88-vdW": -3.0, "RPBE": -2.42, "range": "1.08 eV, 36% of their mean size (0.50 eV without RPBE)", "signs": "agree"}, "formation_energy_eV": {"reaction": "2 CH4(g) → C2H2* + 3 H2(g)", "rev-vdW-DF2": 1.29, "r²SCAN+rVV10": 1.41, "optB88-vdW": 1.43, "RPBE": 2.11, "range": "0.82 eV, 53% of their mean size (0.14 eV without RPBE)", "signs": "agree"}, "desorption": {"about": "Whole, by detailed balance with an ideal gas, assuming that every collision sticks with no barrier, on 15 sites a nm². It may react sooner. The adsorbate's atoms vibrate harmonically on a rigid slab, with imaginary modes and those under 50 cm⁻¹ raised to that, which understates the entropy of what is loosely bound.", "°C": [200, 300, 400], "rev-vdW-DF2_zero_point_change_on_adsorbing_eV": 0.05, "free_energy_of_adsorption_at_10_Pa_eV": {"rev-vdW-DF2": [-2.0, -1.75, -1.49], "r²SCAN+rVV10": [-2.28, -2.02, -1.77], "optB88-vdW": [-1.79, -1.53, -1.28], "RPBE": [-1.21, -0.95, -0.7]}, "log10_rate_constant_per_s": {"rev-vdW-DF2": [-17.1, -11.2, -7.1], "r²SCAN+rVV10": [-20.1, -13.6, -9.1], "optB88-vdW": [-14.8, -9.3, -5.5], "RPBE": [-8.7, -4.2, -1.1], "range": [11.4, 9.4, 8.0], "range_without_RPBE": [5.3, 4.3, 3.6]}}, "in_rev-vdW-DF2": {"bonded": "C to 3 Ru (×2)", "bonds_to_the_slab_Å": {"C1–Ru(s)": [2.14, 2.15, 2.19], "C3–Ru(s)": [2.18, 2.18, 2.19]}, "own_bonds_Å": {"C1–H2": 1.1, "C1–C3": 1.43, "C3–H4": 1.1}, "bader_charge_e": -0.65, "bader_charges_e": {"C1": -0.43, "H2": 0.09, "C3": -0.4, "H4": 0.09}, "work_function_eV": {"clean": 5.3, "with_it": 4.89}, "d_band_centre_of_the_bonded_atoms_when_clean_eV": -1.46, "largest_move_of_a_slab_atom_Å": 0.11, "wavenumbers_cm-1": "224 285 330 413 465 720 815 831 1055 1094 2954 3000", "structure_Å": "C1 0.00 0.00 1.48; H2 0.00 0.60 2.41; C3 -0.01 -1.43 1.56; H4 -0.01 -1.92 2.54; Ru(s) -1.44 -0.73 0.07; Ru(s) 1.43 -0.73 0.07; Ru(s) -0.01 1.66 0.06; Ru(s) 0.00 -3.00 0.06"}, "run_times": ["a search for a fragment's poses with the learned potential PET-MAD (68 atoms): 68 s on 16 vCPUs (AMD EPYC).", "relaxations with a learned potential, and not DFT (68 atoms): 8 s on one shared H100.", "rev-vdW-DF2 relaxation of a slab, 3 runs (64 to 68 atoms): 29 to 104 s each on 16 vCPUs (AMD EPYC).", "rev-vdW-DF2 single point on a slab, with a search for lower electronic states, 3 runs (64 to 68 atoms): 16 to 310 s each on 16 vCPUs (AMD EPYC).", "r²SCAN+rVV10 single point on a slab, with a search for lower electronic states, 2 runs (64 to 68 atoms): 130 to 144 s each on 16 vCPUs (AMD EPYC).", "optB88-vdW single point on a slab, with a search for lower electronic states, 2 runs (64 to 68 atoms): 32 to 48 s each on 16 vCPUs (AMD EPYC).", "RPBE single point on a slab, with a search for lower electronic states, 2 runs (64 to 68 atoms): 24 to 40 s each on 16 vCPUs (AMD EPYC).", "rev-vdW-DF2 force constants of an adsorbate by finite differences in the DFT code (68 atoms): 279 s on 16 vCPUs (AMD EPYC)."]}